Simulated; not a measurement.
{"formula": "Sc6PdIn3", "space_group": "P2_1/m", "property": "relaxed structure and formation energy", "method": {"name": "r²SCAN", "program": "dft", "known_error": "On alloys and other crystals with few anions or none in our tests, it missed measured formation enthalpies by 0.05 eV per atom and volumes by 1.5% on average. Its competing phases and elements may have used any of our builds. Put on one zero, their energies agreed within 0.13 meV per atom in nine of ten, but about one magnetic run in fifty ended in another state."}, "notes": ["A learned potential took the relaxation's first steps, and DFT finished it. No distortion of lower symmetry was looked for, except any that an order of spins or orbitals brings, so the crystal may be unstable against one.", "The hull is built from a list of measured and predicted phases of these elements, in the same method. Most of those were relaxed by a learned potential and then loosely by DFT, which in a few left the potential's cell as it was.", "In our tests the cohesive energies of 22 transition metals missed by 0.4 eV per atom on average, and a compound carries its elements' errors in proportion.", "The states at the Fermi level are averaged over about 0.1 eV.", "A label such as Sc1 counts that element's sites, in the structure's order.", "The formation energy is relative to hcp Sc (ferromagnetic in r²SCAN, unlike the real metal; the moments lower that metal by about 40 meV per Sc atom), fcc Pd (ferromagnetic in r²SCAN, unlike the real metal; the moments lower that metal by about 10 meV per Pd atom) and tetragonal In.", "Our list of phases has no other structure of this formula, so none was compared.", "r²SCAN can give a metal moments that are too large, or that the real one lacks, and can choose the wrong order."], "caution": "Some of these results are doubtful; see the notes after them.", "values": {"formation_energy_eV_per_atom": -0.506, "energy_above_hull_meV_per_atom": 81, "cohesive_energy_eV_per_atom": 4.05, "band_gap_eV": 0.0, "states_at_fermi_level_per_eV_per_atom": 0.74, "unenhanced_sommerfeld_coefficient_mJ_per_K2_per_mol_of_atoms": 1.73, "density_g_per_cm3": 5.42, "volume_Å3_per_atom": 22.07, "magnetic_order": "antiferromagnetic", "kind_of_order_is_decided_in_this_method": false, "net_moment_μB_per_formula_unit": 0.0, "dimensions_of_bonding": 3, "is_polar": false, "nearest_neighbours_Å": {"Sc–Pd": 2.59, "Sc–In": 2.94, "Sc–Sc": 3.12}, "neighbours": {"Sc1": "7 In at 3.02 to 3.27 Å and 5 Sc (1 at 3.18, 3 at 3.25 and 1 at 3.49 Å) [anticuboctahedron]", "Sc2": "3 Pd (1 at 2.79 and 2 at 3.05 Å), 4 In (1 at 3.04, 1 at 3.26 and 2 at 3.40 Å) and 6 Sc at 3.16 to 3.42 Å", "Sc3": "8 Sc at 3.12 to 3.35 Å, 4 In (2 at 3.14, 1 at 3.27 and 1 at 3.40 Å) and 2 Pd at 3.56 Å", "Sc4": "1 Pd at 2.59 Å, 4 In (1 at 2.94, 2 at 2.99 and 1 at 3.15 Å) and 7 Sc at 3.12 to 3.63 Å [distorted anticuboctahedron]", "Sc5": "3 Pd (2 at 2.86 and 1 at 3.44 Å), 4 In (3 at 3.10 and 1 at 3.56 Å) and 7 Sc at 3.16 to 3.49 Å", "Sc6": "1 Pd at 2.68 Å, 5 In at 2.98 to 3.17 Å and 5 Sc (2 at 3.14, 2 at 3.33 and 1 at 3.63 Å)", "Pd": "10 Sc (7 at 2.59 to 3.05 and 3 at 3.44 to 3.56 Å) and 1 In at 3.29 Å", "In1": "8 Sc at 2.94 to 3.20 Å, 3 In (2 at 3.28 and 1 at 3.43 Å) and 1 Pd at 3.29 Å [distorted anticuboctahedron]", "In2": "11 Sc at 2.99 to 3.56 Å and 1 In at 3.43 Å [anticuboctahedron]", "In3": "9 Sc at 2.98 to 3.40 Å and 2 In at 3.28 Å"}, "shortest_distances_of_other_pairs_Å": {"Pd–Pd": 3.93}, "lowest_mixture_of_other_formulas": [{"formula": "Sc2In", "space_group": "P6_3/mmc", "share_of_atoms": 0.66, "formation_energy_eV_per_atom": -0.477, "structure_is_from": "the Materials Project"}, {"formula": "Sc5Pd2In4", "space_group": "Pbam", "share_of_atoms": 0.22, "formation_energy_eV_per_atom": -0.746, "structure_is_by_analogy": true}, {"formula": "ScPd", "space_group": "Pm-3m", "share_of_atoms": 0.12, "formation_energy_eV_per_atom": -0.908, "structure_is_from": "the Materials Project"}], "energy_above_that_mixture_meV_per_atom": 81}, "structure": {"cell": {"a": 8.53, "b": 4.944, "c": 10.932, "beta": 106.72}, "sites": [["Sc", "2e", 0.0403, 0.25, 0.4172], ["Sc", "2e", 0.2943, 0.25, 0.0074], ["Sc", "2e", 0.3609, 0.25, 0.3245], ["Sc", "2e", 0.4047, 0.25, 0.6183], ["Sc", "2e", 0.6542, 0.25, 0.1934], ["Sc", "2e", 0.8182, 0.25, 0.8324], ["Pd", "2e", 0.5188, 0.25, 0.8653], ["In", "2e", 0.1224, 0.25, 0.7222], ["In", "2e", 0.7251, 0.25, 0.5304], ["In", "2e", 0.9778, 0.25, 0.1178]], "relaxed_in": "r²SCAN", "before_relaxation": {"source": "a calculated one from the Alexandria database", "space_group": "P2_1/m", "cell": {"a": 8.632, "b": 4.969, "c": 10.829, "beta": 107.86}, "sites": [["Sc", "2e", 0.0453, 0.25, 0.4192], ["Sc", "2e", 0.2748, 0.25, 0.0075], ["Sc", "2e", 0.3609, 0.25, 0.3294], ["Sc", "2e", 0.4101, 0.25, 0.6306], ["Sc", "2e", 0.6485, 0.25, 0.1861], ["Sc", "2e", 0.8174, 0.25, 0.8288], ["Pd", "2e", 0.5322, 0.25, 0.8919], ["In", "2e", 0.1177, 0.25, 0.7186], ["In", "2e", 0.7217, 0.25, 0.5244], ["In", "2e", 0.9776, 0.25, 0.1199]]}}, "notes_on_the_results": {"notes": ["The magnetic order is undecided, since the lowest states are too close to rank with confidence."]}, "run_times": {"relaxation_and_ground_state": ["The learned potential PET-MAD, first guess at the structure, which DFT may not use (20 atoms): 12 s on 4 vCPUs (Intel Xeon).", "r²SCAN single point (20 atoms, 24 k-points, spin-polarised): 33 s on 4 vCPUs (AMD EPYC).", "r²SCAN single point, 25 runs: from 11 s (20 atoms, 72 k-points, light settings) to 3.4 min (40 atoms, 48 k-points, spin-polarised, light settings) on 16 vCPUs, summing to 29 min.", "r²SCAN relaxation, 3 runs (spin-polarised): from 3.2 min (20 atoms, 96 k-points, 8 steps) to 3.6 min (40 atoms, 100 k-points, 5 steps) on 16 vCPUs (Intel Xeon), summing to 10 min.", "r²SCAN single point, 4 runs (spin-polarised, light settings): from 4.5 min (40 atoms, 40 k-points) to 7.7 min (80 atoms, 24 k-points) on 16 vCPUs (Intel Xeon), summing to 25 min.", "r²SCAN single point with band energies (40 atoms, 100 k-points, bands at 96 k-points, spin-polarised): 3.5 min on 16 vCPUs (Intel Xeon).", "Together these used 18 vCPU-hours."]}}